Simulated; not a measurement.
{"molecule": "MoO2H2", "what": "How dihydridodioxomolybdenum ionises, takes up an electron and breaks into ions, in the gas", "formula": "H2MoO2", "about": "Each species is calculated as one molecule in vacuum, in its lowest form found. Molecules are chosen to fill series, and some have never been made.", "series": ["The ions of MO2H2, in the gas", "The ions of MoO2X2, in the gas", "The ions of MoOₙH2, in the gas", "The ions of MoO2Hₙ, in the gas", "Ions by the loss of O from MO2H2, in the gas", "Ions by the loss of O from MoO2X2, in the gas", "Ions by the loss of O from MoO2Hₙ, in the gas", "Ions by the loss of H from MO2H2, in the gas", "Ions by the loss of X from MoO2X2, in the gas", "Ions by the loss of H from MoOₙH2, in the gas"], "method": {"program": "PySCF 2.15.1, with density fitting. Our own code converges most of its orbitals, by direct minimisation, moves the atoms, and does some of its sums in a faster order.", "structures": "Relaxed in ωB97X-D3(BJ) and def2-TZVP (def2-SVP on C and H past 12 atoms), with core potentials beyond Kr, and with diffuse s and p functions for an anion. Differences of its forces gave the harmonic vibrations. Hirshfeld's charges and spins rest on spherical, spin-restricted Hartree–Fock atoms in their ground configurations, with fractional fillings.", "search": "A neutral's shapes, conformers and spins were searched with the learned potential OrbMol-v2, and then with DFT. Each ion was relaxed in its likely spins, first in def2-SVP, from the neutral's structure, from forms that the potential proposed and, with up to 8 atoms, from stretched and bent ones. It's the lowest form that any start reached, even if its bonds changed. Other isomers weren't searched for, and may lie lower.", "energies": "Differences of single points on those structures, with all electrons and scalar relativity (X2C), in x2c-TZVPPall with diffuse s, p and d functions (on H, x2c-TZVPall with a diffuse s). Each electronic state is the lowest found in ωB97X-D3(BJ), and the other methods start from it. Open shells are unrestricted, and so is a singlet where that was found to lower it. The main method is ωB97M-V, whose VV10 term is added after convergence, and B2GP-PLYP is a double hybrid. Each species has the spin that is lowest in ωB97M-V, unless all three other functionals put another lower. PBE0, and r²SCAN more so, tend to spread a hole or an extra electron too widely, which makes such ions too stable. An anion counts only if it holds its electron, in ωB97M-V and at its own structure, since the energy of one that doesn't depends on the basis.", "CCSD(T)": "On BHandHLYP's determinant of the same state, in x2c-QZVPPall with diffuse s to f functions (on H, x2c-TZVPPall with diffuse s and p). The empty orbitals are cut to the natural ones with fillings over about 10⁻⁴, and MP2 adds the rest. The valence is correlated, with the outer core of groups 1 to 12 and the filled d shell of groups 13 and 14. It isn't extrapolated to a complete basis.", "shared_terms": "Every method's value includes the same spin–orbit shift, from two-component X2C with Boettger's screening, in a split-valence basis, with 30% exact and 70% non-collinear Slater exchange, whose spin part is scaled where a transition metal's spin would otherwise change. In tests that scaling itself lowered a state by up to 0.14 eV (2% of an ionisation energy), and which states had it isn't recorded. The shift can also miss much of a degenerate level's lowering, which matters most in small radicals of heavy metals. Adiabatic values and thresholds are for 0 K, with the same unscaled zero-point energies. Vertical ones have none. An affinity is positive where the anion lies below the neutral.", "neutrals_whose_search_was_refined_in_PBE0-D3(BJ)_in_dft": ["MoO2H2", "MoO2H"]}, "checks_against_measurements": ["On 24 measured vertical ionisation energies of transition metals' compounds (d⁰ and d¹⁰ halides and oxides, metallocenes and two carbonyls), ωB97M-V is off by a mean of 0.22 eV (2.3%), which passes the limit of 5% that was set beforehand, as do its trends. It had no case like this one, so this counts as unchecked.", "On 23 measured adiabatic ionisation energies of transition metals' compounds (small oxides, carbonyls, Cp compounds and three monofluorides), ωB97M-V is off by a mean of 0.22 eV (2.9%), which passes the limit of 5% that was set beforehand, as do its trends. It had no case like this one, so this counts as unchecked.", "On 36 measured adiabatic electron affinities of transition metals' compounds (mostly oxides and carbonyls, with only two halides), ωB97M-V is off by a mean of 0.20 eV (9.8%), which passes the limit of 12% that was set beforehand, as do its trends. It had no case like this one, so this counts as unchecked.", "On 14 measured vertical detachment energies (two thirds of them of metal halides' closed-shell anions), ωB97M-V is off by a mean of 0.13 eV (2.7%), but that is too few to judge. It gave no value for 1 more. Its mean signed error is -2.0%, and its largest is 0.22 eV. Its differences between related molecules are 17% off, and 5 of the 5 that are clearly not zero have the right sign. The other methods' mean errors are PBE0-D3(BJ) 11.1% on 14, r²SCAN-D4 15.0% on 14, B2GP-PLYP-D3(BJ) 5.4% on 14, CCSD(T) 1.2% on 14.", "On 16 measured thresholds of dissociative ionisation (of halomethanes, three hydrides and three carbonyls), ωB97M-V is off by a mean of 0.25 eV (2.1%), which passes the limit of 3% that was set beforehand, as do its trends. It had no case like this one, so this counts as unchecked.", "Vertical affinities and the other thresholds have no check of their own."], "check_of_the_search": "120 of these molecules, of up to 25 atoms, were drawn at random and calculated again from other starts, with twice the search. Of 63 main-group ones, 59 kept their ionisation energies and adiabatic affinity within 0.05 eV (about 0.5% of an ionisation energy), and in 1 a value changed by over 0.2 eV or only one search found the ion. Of 57 with a transition metal, 54 kept their ionisation energies and adiabatic affinity within 0.05 eV (about 0.5% of an ionisation energy), and in none a value changed by over 0.2 eV or only one search found the ion.", "check_in_a_second_code": "Psi4 1.11 repeated ωB97M-V's single points for 56 small molecules drawn at random, from its own first guess and with no search for the electronic state. Of 99 adiabatic ionisation energies and affinities, 88 agree within 0.02 eV (about 0.2% of an ionisation energy, or 1% of an affinity), and 9 differ by over 0.1 eV. In 8 of those Psi4's total energies are the higher, as they would be if it stopped in a higher state. The median difference is 0.3 meV. ", "doubts": ["Some of these results are doubtful; see the notes after them."], "ionisation": {"vertical_ionisation_energy": {"eV": {"ωB97M-V": 11.96, "PBE0-D3(BJ)": 11.8, "r²SCAN-D4": 11.78, "B2GP-PLYP-D3(BJ)": 12.52, "CCSD(T)": 12.09}, "agreement": "They agree on its sign, and span 0.74 eV (6% of ωB97M-V's).", "of_which_eV": {"spin–orbit": 0.0}}, "adiabatic_ionisation_energy": {"the_ion_is": "rearranged", "of_which_eV": {"zero-point": 0.07, "spin–orbit": 0.0}}, "the_orbital_that_is_emptied_in_ωB97M-V": {"percent_on": {"O 2p": 98}, "rms_radius_Å": 1.6, "without_that_electron_it_is_a": "doublet"}, "notes": ["MoO2H2⁺ has 1 stretched or broken Mo–H bond (2.64 Å) and 1 new O–H contact at a bonding distance (0.97 Å).", "A spectrum is unlikely to show the adiabatic value, since that form is so unlike the neutral, and a barrier may lie between them.", "In the search's def2-SVP, the lowest form with the neutral's bonds is a doublet 3.3 eV higher, which may not be a minimum."]}, "attachment": {"vertical_electron_affinity": {"eV": {"ωB97M-V": 1.88, "PBE0-D3(BJ)": 1.78, "r²SCAN-D4": 1.66, "B2GP-PLYP-D3(BJ)": 1.5, "CCSD(T)": 1.67}, "agreement": "They agree on its sign, and span 0.38 eV (20% of ωB97M-V's).", "of_which_eV": {"spin–orbit": 0.0}}, "adiabatic_electron_affinity": {"eV": {"ωB97M-V": 2.45, "PBE0-D3(BJ)": 2.34, "r²SCAN-D4": 2.24, "B2GP-PLYP-D3(BJ)": 2.12, "CCSD(T)": 2.28}, "agreement": "They agree on its sign, and span 0.33 eV (13% of ωB97M-V's).", "of_which_eV": {"zero-point": 0.06, "spin–orbit": 0.0}}, "anion's_vertical_detachment_energy": {"eV": {"ωB97M-V": 2.94, "PBE0-D3(BJ)": 2.85, "r²SCAN-D4": 2.68, "B2GP-PLYP-D3(BJ)": 2.52, "CCSD(T)": 2.67}, "agreement": "They agree on its sign, and span 0.42 eV (14% of ωB97M-V's).", "of_which_eV": {"spin–orbit": 0.0}}, "the_ion's_relaxation_from_the_neutral's_structure_in_ωB97M-V_eV": -0.52, "the_extra_electron's_orbital_in_the_relaxed_anion_in_ωB97M-V": {"percent_on": {"Mo 4d": 75, "O 2p": 18, "beyond the free atoms' filled and partly filled shells": 4}, "rms_radius_Å": 1.4, "without_that_electron_it_is_a": "singlet"}}, "breaking": {"a_threshold_is": "The least energy that an electron has to bring, for two parts at rest in their lowest forms. An ion can appear later than that, since no barrier or rate of breaking is calculated, and attachment happens only at the molecule's resonances, which aren't calculated either. A negative threshold means that the step gives out energy. To break a bond into neutrals or an ion pair, an electron usually has to excite the molecule first, which can take several eV more than the energy given. Only the breaks that are listed were calculated, and another, such as one within a ligand or the loss of H2 or HX, may need less.", "breaks": [{"parts": [{"species": "Mo(O)H2", "name": "dihydridooxomolybdenum", "spins": {"Mo(O)H2": "triplet", "Mo(O)H2⁺": "doublet", "Mo(O)H2⁻": "doublet"}, "in_ωB97M-V_eV": {"adiabatic ionisation energy": 8.33, "adiabatic electron affinity": 1.41}}, {"species": "O", "name": "oxygen atom", "spins": {"O": "triplet", "O⁺": "quartet", "O⁻": "doublet"}, "in_ωB97M-V_eV": {"adiabatic ionisation energy": 13.79, "adiabatic electron affinity": 1.47}}], "thresholds": [{"bond dissociation energy at 0 K": "MoO2H2 → Mo(O)H2 + O", "eV": {"ωB97M-V": 6.28, "PBE0-D3(BJ)": 6.29, "r²SCAN-D4": 6.76, "B2GP-PLYP-D3(BJ)": 6.81, "CCSD(T)": 6.64}, "agreement": "They agree on its sign, and span 0.53 eV (8% of ωB97M-V's).", "of_which_eV": {"zero-point": -0.17, "spin–orbit": 0.0}}, {"dissociative ionisation": "e⁻ + MoO2H2 → Mo(O)H2⁺ + O + 2 e⁻", "eV": {"ωB97M-V": 14.61, "PBE0-D3(BJ)": 14.63, "r²SCAN-D4": 15.07, "B2GP-PLYP-D3(BJ)": 14.97, "CCSD(T)": 14.87}, "of_which_eV": {"zero-point": -0.12, "spin–orbit": 0.0}}, {"dissociative ionisation": "e⁻ + MoO2H2 → Mo(O)H2 + O⁺ + 2 e⁻", "eV": {"ωB97M-V": 20.07, "PBE0-D3(BJ)": 20.12, "r²SCAN-D4": 20.45, "B2GP-PLYP-D3(BJ)": 20.46, "CCSD(T)": 20.15}, "of_which_eV": {"zero-point": -0.17, "spin–orbit": 0.0}}, {"dissociative attachment": "e⁻ + MoO2H2 → Mo(O)H2⁻ + O", "eV": {"ωB97M-V": 4.87, "PBE0-D3(BJ)": 5.04, "r²SCAN-D4": 5.45, "B2GP-PLYP-D3(BJ)": 5.5, "CCSD(T)": 5.28}, "agreement": "They agree on its sign, and span 0.63 eV (13% of ωB97M-V's).", "of_which_eV": {"zero-point": -0.2, "spin–orbit": -0.02}, "dissociation_energy_of_MoO2H2⁻_into_these_in_ωB97M-V_eV": 7.33}, {"dissociative attachment": "e⁻ + MoO2H2 → Mo(O)H2 + O⁻", "eV": {"ωB97M-V": 4.81, "PBE0-D3(BJ)": 4.93, "r²SCAN-D4": 5.27, "B2GP-PLYP-D3(BJ)": 5.44, "CCSD(T)": 5.25}, "agreement": "They agree on its sign, and span 0.63 eV (13% of ωB97M-V's).", "of_which_eV": {"zero-point": -0.17, "spin–orbit": 0.0}, "dissociation_energy_of_MoO2H2⁻_into_these_in_ωB97M-V_eV": 7.26}, {"ion pair": "e⁻ + MoO2H2 → Mo(O)H2⁺ + O⁻ + e⁻", "eV": {"ωB97M-V": 13.14, "PBE0-D3(BJ)": 13.26, "r²SCAN-D4": 13.58, "B2GP-PLYP-D3(BJ)": 13.59, "CCSD(T)": 13.48}, "agreement": "They agree on its sign, and span 0.45 eV (3% of ωB97M-V's).", "of_which_eV": {"zero-point": -0.12, "spin–orbit": 0.0}}]}, {"parts": [{"species": "MoO2H", "name": "hydridodioxomolybdenum", "spins": {"MoO2H": "doublet", "MoO2H⁺": "triplet", "MoO2H⁻": "triplet"}, "in_ωB97M-V_eV": {"adiabatic ionisation energy, to MoO2H⁺ (rearranged)": 7.8, "adiabatic electron affinity": 2.33}, "notes": ["MoO2H⁺ has 1 stretched or broken Mo–H bond (2.69 Å) and 1 new O–H contact at a bonding distance (0.97 Å).", "In the search's def2-SVP, the lowest form with the neutral's bonds is a singlet 1.3 eV higher, which may not be a minimum."]}, {"species": "H", "name": "hydrogen atom", "spins": {"H": "doublet", "H⁺": "singlet", "H⁻": "singlet"}, "in_ωB97M-V_eV": {"adiabatic ionisation energy": 13.45, "adiabatic electron affinity": 0.76}}], "thresholds": [{"bond dissociation energy at 0 K": "MoO2H2 → MoO2H + H", "eV": {"ωB97M-V": 2.98, "PBE0-D3(BJ)": 2.89, "r²SCAN-D4": 2.99, "B2GP-PLYP-D3(BJ)": 3.0, "CCSD(T)": 3.04}, "agreement": "They agree on its sign, and span 0.15 eV (5% of ωB97M-V's).", "of_which_eV": {"zero-point": -0.22, "spin–orbit": 0.0}}, {"dissociative ionisation": "e⁻ + MoO2H2 → MoO2H⁺ (rearranged) + H + 2 e⁻", "eV": {"ωB97M-V": 10.78, "PBE0-D3(BJ)": 10.82, "r²SCAN-D4": 11.3, "B2GP-PLYP-D3(BJ)": 11.22, "CCSD(T)": 11.21}, "of_which_eV": {"zero-point": -0.13, "spin–orbit": 0.0}}, {"dissociative ionisation": "e⁻ + MoO2H2 → MoO2H + H⁺ + 2 e⁻", "eV": {"ωB97M-V": 16.43, "PBE0-D3(BJ)": 16.53, "r²SCAN-D4": 16.59, "B2GP-PLYP-D3(BJ)": 16.58, "CCSD(T)": 16.64}, "of_which_eV": {"zero-point": -0.22, "spin–orbit": 0.0}}, {"dissociative attachment": "e⁻ + MoO2H2 → MoO2H⁻ + H", "eV": {"ωB97M-V": 0.65, "PBE0-D3(BJ)": 0.65, "r²SCAN-D4": 0.86, "B2GP-PLYP-D3(BJ)": 0.97, "CCSD(T)": 0.83}, "agreement": "They agree on its sign, and span 0.32 eV (49% of ωB97M-V's).", "of_which_eV": {"zero-point": -0.27, "spin–orbit": 0.0}, "dissociation_energy_of_MoO2H2⁻_into_these_in_ωB97M-V_eV": 3.1}, {"dissociative attachment": "e⁻ + MoO2H2 → MoO2H + H⁻", "eV": {"ωB97M-V": 2.21, "PBE0-D3(BJ)": 2.31, "r²SCAN-D4": 2.31, "B2GP-PLYP-D3(BJ)": 2.49}, "of_which_eV": {"zero-point": -0.22, "spin–orbit": 0.0}, "dissociation_energy_of_MoO2H2⁻_into_these_in_ωB97M-V_eV": 4.67}, {"ion pair": "e⁻ + MoO2H2 → MoO2H⁺ (rearranged) + H⁻ + e⁻", "eV": {"ωB97M-V": 10.01, "PBE0-D3(BJ)": 10.23, "r²SCAN-D4": 10.62, "B2GP-PLYP-D3(BJ)": 10.71, "CCSD(T)": 10.49}, "agreement": "They agree on its sign, and span 0.70 eV (7% of ωB97M-V's).", "of_which_eV": {"zero-point": -0.13, "spin–orbit": 0.0}}]}], "notes": ["In ωB97M-V the lowest dissociative ionisation here is e⁻ + MoO2H2 → MoO2H⁺ (rearranged) + H + 2 e⁻, at 10.78 eV. It's the lowest in the other methods too.", "Of the thresholds given, the lowest whose ion keeps its own bonds is e⁻ + MoO2H2 → Mo(O)H2⁺ + O + 2 e⁻, at 14.61 eV.", "In ωB97M-V the lowest dissociative attachment here is e⁻ + MoO2H2 → MoO2H⁻ + H, at 0.65 eV. It's the lowest in the other methods too."]}, "structures": [{"species": "MoO2H2", "spin": "singlet", "in_ωB97X-D3(BJ)": {"parts": [{"part": "Mo", "count": 1, "Hirshfeld_charge_e": 0.85}, {"part": "O", "count": 2, "distances_Å": {"Mo–O": 1.659}, "Hirshfeld_charge_e": -0.31}, {"part": "H", "count": 2, "distances_Å": {"Mo–H": 1.716}, "Hirshfeld_charge_e": -0.11}], "angles_degrees": {"H–Mo–H": [119], "H–Mo–O": [107], "O–Mo–O": [109]}, "zero_point_energy_eV": 0.561, "harmonic_wavenumbers_cm⁻¹": "371 488 656 672 725 1079 1117 1963 1974", "atoms_Å": "Mo 0.000 0.000 0.000; O 1.215 -0.897 -0.687; O 0.512 1.572 0.135; H -0.235 -0.595 1.592; H -1.323 -0.012 -1.093"}}, {"species": "MoO2H2⁺", "spin": "doublet", "⟨S²⟩_in_ωB97M-V": 0.75, "starts_relaxed": {"by the learned potential": 22, "by DFT": 11}, "in_ωB97X-D3(BJ)": {"parts": [{"part": "Mo", "count": 1, "Hirshfeld_charge_e": 1.19, "Hirshfeld_spin": 0.93}, {"part": "O", "count": 1, "distances_Å": {"Mo–O": 1.619}, "Hirshfeld_charge_e": -0.17, "Hirshfeld_spin": -0.02}, {"part": "O", "count": 1, "distances_Å": {"Mo–O": 1.798}, "Hirshfeld_charge_e": -0.25, "Hirshfeld_spin": 0.08}, {"part": "H", "count": 1, "distances_Å": {"Mo–H": 2.644}, "Hirshfeld_charge_e": 0.26, "Hirshfeld_spin": 0.0}, {"part": "H", "count": 1, "distances_Å": {"Mo–H": 1.663}, "Hirshfeld_charge_e": -0.03, "Hirshfeld_spin": 0.01}], "angles_degrees": {"H–Mo–H": [101], "H–Mo–O": [12, 99, 101, 104], "O–Mo–O": [116]}, "zero_point_energy_eV": 0.634, "harmonic_wavenumbers_cm⁻¹": "235 348 463 577 696 853 1168 2084 3806", "atoms_Å": "Mo 0.000 0.000 0.000; O 1.066 -0.764 -0.948; O 0.708 0.943 1.357; H 1.510 1.080 1.882; H -0.599 -1.322 0.812"}}, {"species": "MoO2H2⁻", "spin": "doublet", "⟨S²⟩_in_ωB97M-V": 0.75, "starts_relaxed": {"by the learned potential": 22, "by DFT": 9}, "in_ωB97X-D3(BJ)": {"parts": [{"part": "Mo", "count": 1, "Hirshfeld_charge_e": 0.43, "Hirshfeld_spin": 0.89}, {"part": "O", "count": 2, "distances_Å": {"Mo–O": 1.717}, "Hirshfeld_charge_e": -0.51, "Hirshfeld_spin": 0.03}, {"part": "H", "count": 2, "distances_Å": {"Mo–H": 1.742}, "Hirshfeld_charge_e": -0.2, "Hirshfeld_spin": 0.03}], "angles_degrees": {"H–Mo–H": [91], "H–Mo–O": [110], "O–Mo–O": [122]}, "zero_point_energy_eV": 0.497, "harmonic_wavenumbers_cm⁻¹": "309 332 517 641 660 958 998 1772 1828", "atoms_Å": "Mo 0.000 0.000 0.000; O 1.257 -1.001 -0.604; O 0.210 1.686 0.250; H -0.693 -0.723 1.426; H -1.464 -0.282 -0.903"}}], "notes_on_the_results": {"doubts": ["ωB97M-V is 0.47 eV from CCSD(T) for e⁻ + MoO2H2 → MoO2H⁺ (rearranged) + H⁻ + e⁻ (and over 0.35 eV for 4 more thresholds), so the main value is unsure.", "CCSD(T) is unsure, since its triples move it by 0.84 eV for e⁻ + MoO2H2 → Mo(O)H2 + O⁺ + 2 e⁻ (and over 0.6 eV for 4 more thresholds).", "The methods disagree on the spin of Mo(O)H2⁻: the quartet is lower in PBE0-D3(BJ) and r²SCAN-D4, by up to 0.15 eV. The relaxed Mo(O)H2⁻ is taken as the doublet in every method.", "In the reference determinant of CCSD(T), Mo(O)H2⁻ is a mixture of spins (⟨S²⟩ is 1.12, against 0.75 for a pure doublet), which makes CCSD(T) less sure.", "In the reference determinant of B2GP-PLYP-D3(BJ), MoO2H2⁺ at the neutral's structure is a mixture of spins (⟨S²⟩ is 0.98, against 0.75 for a pure doublet), which makes B2GP-PLYP-D3(BJ) less sure."]}, "run_times": ["ωB97X-D3(BJ) relaxations of a neutral species, with its vibrations, and its single points in four functionals and with spin–orbit coupling, and its ions at that structure, its Hartree–Fock orbitals and its dipole in small fields, in PySCF, 5 runs (1 to 5 atoms): 6 to 339 s each on 4 vCPUs (AMD EPYC, Intel Xeon).", "CCSD(T) in a quadruple-zeta basis, in PySCF, 15 runs (4 to 5 atoms): 65 to 352 s each on 8 vCPUs (AMD EPYC, Intel Xeon).", "search over the ions' shapes, conformers and spins, with the learned potential OrbMol-v2, 3 runs (4 to 5 atoms): 21 to 31 s each on 4 vCPUs (AMD EPYC).", "ωB97X-D3(BJ) relaxations of a cation, with its vibrations, and its single points in four functionals and with spin–orbit coupling, in PySCF, 5 runs (1 to 5 atoms): 4 to 324 s each on 4 vCPUs (AMD EPYC, Intel Xeon).", "ωB97X-D3(BJ) relaxations of an anion, with its vibrations, and its single points in four functionals and with spin–orbit coupling, in PySCF, 5 runs (1 to 5 atoms): 4 to 403 s each on 4 vCPUs (AMD EPYC, Intel Xeon).", "search over shapes, conformers and spins, with the learned potential OrbMol-v2 (4 atoms): 15 s on 4 vCPUs (AMD EPYC).", "CCSD(T) in a quadruple-zeta basis, in PySCF, 6 runs (1 atoms): 4 to 10 s each on 4 vCPUs (AMD EPYC)."]}